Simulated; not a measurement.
{"material": "amorphous SiO₂/largely crystalline HfO₂ with an oxide layer of Pa, at 3.6×10¹⁴ cations/cm²", "family": "thinner and thicker dipole layers between amorphous silica and largely crystalline hafnia", "design": {"dopant": "Pa", "codopant": null, "share": 50, "cations": 4}, "added_cations_1e14_per_cm2": {"Pa": 3.63}, "method": "Learned potentials made this structure. NEP89 quenched the two films, and PET-MAD relaxed them, and then, with every mass set to 25 u, melted the middle of the stack at 5000 K, held it at 3200 K for 4.5 ps, cooled it to 1400 K in 9 ps and then to 100 K, and relaxed it. r²SCAN at 500 eV (PAW, Γ point, dipole correction) then relaxed it for up to 12 steps, towards 0.12 eV/Å. Atoms tagged 0 stayed where the potentials put them, and those tagged 2 moved as one body. The undoped stacks' and crystalline oxides' values were calculated beforehand in the DFT code, with the same PAW files. A threshold shift is the vacuum step of a blank, which is the same stack with a layer of HfO₂, less this stack's. The blank's layer has as many cations as this one. What HSE06 adds to the blank is taken from a blank with eight. No cell was tested for whether bonds still join the silica to the hafnia.", "check_against_measurements": "At this dose the method failed its check. With La, Al and Y, mean shifts from the blank were 0.165 V off, where predicting no shift gives 0.166, though the three came out in the measured order. From the stack with no layer, which wasn't the check's zero, they were 0.05 V off. The measured values were interpolated or scaled from other doses, and the other elements and quantities are unchecked at this one. No measured shift was compared for Pa.", "limits": "There is no silicon channel, gate metal or fixed charge, and the layer was put at the interface by hand. The potentials have no explicit long-range electrostatics. PET-MAD's energies favour large dipoles more than r²SCAN's do, so it probably exaggerates differences between layers. The slab's free faces can set its gap. The melt's height is fixed by an assumed volume for each oxide, which the added thickness mostly repeats.", "note": "This is one small glass. Its step scatters from glass to glass by 0.6 to 1.2 V, depending on the layer, so only the mean of many is a prediction. A state's shares are as the DFT code divides it among the atoms, and another division would give other shares.", "zero_of_the_shifts": "The blank only adds HfO₂ to HfO₂, which should shift nothing, yet its vacuum step lies 0.21 ± 0.05 V from that of the stack with no layer, for an unknown cause. So the zero of these shifts is unsure by about that much, and those from the blank were mostly more negative than the measured ones.", "threshold_shift_of_all_cells_V": {"mean": -0.233, "standard_error": 0.067, "cells": 126, "mean_from_the_stack_with_no_layer": -0.027}, "r2SCAN": {"vacuum_step_hafnia_less_silica_eV": -1.774, "slab_gap_eV": 2.889, "highest_filled_state_shares": {"O": 0.96, "Si": 0.01, "Hf": 0.03, "Pa": 0.0}, "lowest_empty_state_shares": {"O": 0.12, "Si": 0.0, "Hf": 0.02, "Pa": 0.86}, "threshold_shift_V": 0.545, "largest_force_left_eV_per_angstrom": 0.103, "dopants": {"Pa": {"effective_coordination_number": 5.14, "oxygen_bond_angstrom": 2.157, "share_of_its_oxygens_on_Si": 0.32, "share_of_its_oxygens_on_Hf": 0.58}}, "Si_O_Si_bridges": 41, "oxygens_on_one_Si": 14, "O_O_bonds": 0}, "structure_from_the_learned_potentials": {"cell_angstrom": [10.5, 10.5, 28.0], "elements": "O Si Si O O O Si O O O O Si O Si Si O Si Si O O O Si Si O O O O O O O O O Si O O O Si Si O O O Si O O O O Si O Si O Si O O O O Si O O Si Si O O Si Si O O Si O Si O O O Hf O O Hf O O Hf O O O Hf Hf Hf O O Hf O O Hf O O Hf O O O Hf O O O O O O Hf Hf O O O O O O O O O O O Hf Hf O O O O O O Hf Hf O O Hf O O Hf Hf Hf O O O O Hf O Hf Hf Hf Pa O O O O O O Pa O O O Pa O Pa", "tags": "11011110011110101111101110110111100101000000001100000110011111001001000012212211222112212211122211111112211121121222122111212212221122222111122111111111111111", "positions_angstrom": [[1.782, 2.673, 9.216], [2.165, 6.802, 10.922], [0.545, 3.571, 8.776], [0.243, 8.251, 15.324], [1.514, 1.818, 11.604], [1.803, 8.306, 11.487], [5.934, 1.905, 13.592], [4.433, 6.752, 5.189], [5.133, 9.379, 5.685], [8.629, 10.33, 13.763], [4.879, 5.503, 9.42], [0.23, 8.746, 11.458], [1.751, 3.273, 15.818], [8.955, 9.348, 6.826], [5.78, 9.612, 11.964], [5.259, 4.156, 5.245], [9.774, 5.512, 10.669], [8.461, 8.826, 13.162], [6.703, 6.181, 12.685], [3.715, 1.101, 9.894], [8.648, 2.136, 11.373], [8.358, 6.497, 8.079], [4.416, 9.071, 14.402], [2.296, 9.007, 17.214], [4.528, 2.39, 14.204], [4.256, 7.725, 7.627], [8.909, 6.393, 9.607], [4.037, 7.616, 15.05], [6.817, 6.023, 8.003], [9.078, 6.624, 16.91], [9.644, 7.985, 12.432], [7.204, 8.876, 12.144], [5.201, 0.548, 9.464], [9.848, 2.943, 7.802], [9.446, 10.3, 8.04], [4.68, 8.694, 12.794], [4.066, 5.213, 5.623], [2.12, 1.417, 10.149], [5.896, 3.523, 7.655], [5.955, 1.586, 5.73], [10.474, 4.151, 5.512], [6.244, 3.152, 6.11], [1.408, 8.662, 7.863], [2.59, 8.597, 5.622], [10.284, 9.016, 5.9], [8.441, 7.936, 7.4], [7.19, 2.665, 10.884], [1.292, 0.209, 9.45], [6.064, 0.06, 6.344], [7.864, 3.404, 5.923], [1.165, 8.214, 6.33], [2.559, 4.74, 5.176], [1.379, 4.453, 7.679], [6.335, 1.574, 10.024], [3.158, 10.04, 14.617], [1.242, 4.994, 6.127], [0.971, 6.608, 6.158], [2.599, 6.674, 9.355], [9.48, 7.246, 15.414], [0.354, 9.625, 8.765], [5.411, 9.702, 10.391], [6.999, 4.031, 9.959], [9.262, 3.897, 6.587], [3.867, 6.323, 8.416], [10.24, 8.673, 9.915], [5.434, 0.229, 7.843], [4.122, 8.143, 6.028], [10.247, 4.133, 10.006], [6.134, 4.733, 8.717], [9.126, 5.378, 7.229], [7.634, 10.082, 6.186], [3.843, 5.244, 7.222], [10.261, 1.529, 12.58], [5.492, 7.701, 21.008], [5.491, 10.425, 20.814], [10.449, 2.452, 15.917], [8.992, 7.701, 21.006], [7.244, 5.215, 22.769], [1.384, 9.904, 15.475], [5.384, 3.092, 17.009], [8.994, 10.424, 20.815], [0.241, 2.774, 22.819], [8.992, 3.922, 22.396], [8.911, 7.86, 18.593], [7.219, 2.381, 17.198], [3.741, 5.216, 22.769], [8.99, 2.45, 21.006], [3.56, 7.393, 17.091], [3.741, 8.024, 22.821], [7.241, 2.773, 22.824], [9.041, 0.192, 18.632], [0.23, 1.183, 19.235], [9.673, 3.009, 14.05], [8.993, 9.171, 22.398], [0.242, 8.023, 22.821], [0.242, 10.466, 22.772], [8.93, 1.22, 16.78], [1.773, 5.022, 18.637], [7.016, 1.774, 14.821], [7.492, 6.391, 19.087], [8.655, 9.239, 17.009], [7.504, 9.204, 19.176], [0.488, 0.96, 14.5], [0.241, 5.216, 22.769], [1.992, 3.921, 22.396], [7.585, 10.202, 15.564], [4.986, 8.482, 17.954], [4.868, 5.723, 16.781], [7.242, 10.464, 22.772], [3.725, 0.56, 19.027], [7.312, 3.858, 18.639], [8.993, 5.175, 20.812], [3.683, 6.404, 19.137], [1.992, 10.424, 20.814], [5.492, 5.175, 20.813], [5.492, 2.45, 21.009], [7.349, 1.33, 19.12], [5.492, 3.922, 22.396], [7.241, 6.586, 21.296], [10.487, 6.327, 19.134], [9.574, 5.884, 14.562], [6.326, 0.486, 17.023], [1.992, 2.45, 21.006], [0.056, 10.23, 11.972], [3.742, 2.774, 22.822], [3.741, 1.335, 21.297], [9.034, 4.898, 18.244], [7.242, 8.023, 22.823], [1.991, 5.175, 20.813], [1.992, 9.171, 22.397], [3.426, 3.877, 18.43], [6.123, 4.688, 14.654], [0.241, 6.585, 21.295], [5.493, 9.172, 22.398], [0.24, 1.335, 21.296], [1.991, 7.702, 21.005], [3.742, 10.465, 22.772], [6.479, 3.009, 12.41], [3.31, 5.047, 14.229], [1.791, 10.402, 18.656], [0.224, 3.836, 18.111], [7.241, 1.336, 21.298], [3.741, 6.586, 21.295], [5.647, 10.116, 18.699], [8.086, 4.593, 13.798], [5.754, 0.567, 12.679], [8.197, 8.054, 14.641], [8.945, 5.043, 11.957], [1.181, 0.804, 16.915], [0.685, 6.164, 11.087], [8.679, 3.765, 16.469], [3.744, 3.68, 15.759], [2.124, 5.98, 17.001], [3.352, 6.193, 11.797], [10.47, 9.16, 18.878], [5.337, 4.939, 18.594], [5.861, 9.493, 14.937], [4.862, 6.01, 13.306]]}, "structure_after_r2SCAN": {"cell_angstrom": [10.5, 10.5, 28.0], "elements": "O Si Si O O O Si O O O O Si O Si Si O Si Si O O O Si Si O O O O O O O O O Si O O O Si Si O O O Si O O O O Si O Si O Si O O O O Si O O Si Si O O Si Si O O Si O Si O O O Hf O O Hf O O Hf O O O Hf Hf Hf O O Hf O O Hf O O Hf O O O Hf O O O O O O Hf Hf O O O O O O O O O O O Hf Hf O O O O O O Hf Hf O O Hf O O Hf Hf Hf O O O O Hf O Hf Hf Hf Pa O O O O O O Pa O O O Pa O Pa", "tags": "11011110011110101111101110110111100101000000001100000110011111001001000012212211222112212211122211111112211121121222122111212212221122222111122111111111111111", "positions_angstrom": [[1.783, 2.666, 9.171], [2.137, 6.791, 10.879], [0.545, 3.571, 8.776], [0.126, 8.373, 15.147], [1.495, 1.883, 11.567], [1.793, 8.284, 11.468], [5.792, 2.003, 13.437], [4.433, 6.752, 5.189], [5.133, 9.379, 5.685], [8.537, 10.473, 13.555], [4.876, 5.499, 9.417], [0.239, 8.786, 11.441], [1.676, 3.33, 15.634], [8.955, 9.348, 6.826], [5.7, 9.679, 11.862], [5.259, 4.156, 5.245], [9.759, 5.502, 10.665], [8.383, 8.938, 13.014], [6.746, 6.264, 12.795], [3.709, 1.155, 9.877], [8.629, 2.117, 11.263], [8.358, 6.497, 8.079], [4.304, 9.212, 14.275], [2.121, 9.136, 17.047], [4.373, 2.465, 14.028], [4.256, 7.725, 7.627], [8.931, 6.404, 9.599], [3.947, 7.768, 14.942], [6.817, 6.023, 8.003], [8.899, 6.813, 16.726], [9.572, 8.065, 12.35], [7.12, 8.94, 12.015], [5.167, 0.582, 9.418], [9.848, 2.943, 7.802], [9.446, 10.3, 8.04], [4.592, 8.763, 12.688], [4.066, 5.213, 5.623], [2.114, 1.44, 10.13], [5.896, 3.523, 7.655], [5.955, 1.586, 5.73], [10.474, 4.151, 5.512], [6.244, 3.152, 6.11], [1.408, 8.662, 7.863], [2.59, 8.597, 5.622], [10.284, 9.016, 5.9], [8.441, 7.936, 7.4], [7.185, 2.672, 10.799], [1.3, 0.214, 9.452], [6.064, 0.06, 6.344], [7.864, 3.404, 5.923], [1.165, 8.214, 6.33], [2.559, 4.74, 5.176], [1.379, 4.453, 7.679], [6.316, 1.59, 9.965], [3.03, 10.159, 14.448], [1.242, 4.994, 6.127], [0.971, 6.608, 6.158], [2.559, 6.652, 9.314], [9.357, 7.386, 15.234], [0.361, 9.64, 8.748], [5.336, 9.713, 10.3], [7.043, 4.046, 9.91], [9.262, 3.897, 6.587], [3.867, 6.323, 8.416], [10.238, 8.71, 9.909], [5.434, 0.229, 7.843], [4.122, 8.143, 6.028], [10.258, 4.123, 10.018], [6.134, 4.733, 8.717], [9.126, 5.378, 7.229], [7.634, 10.082, 6.186], [3.843, 5.244, 7.222], [10.215, 1.58, 12.487], [5.281, 7.862, 20.793], [5.28, 10.585, 20.6], [10.344, 2.605, 15.792], [8.781, 7.862, 20.792], [7.033, 5.376, 22.554], [1.256, 10.026, 15.312], [5.201, 3.26, 16.909], [8.783, 10.585, 20.6], [0.03, 2.935, 22.604], [8.781, 4.083, 22.181], [8.71, 8.04, 18.412], [7.031, 2.536, 16.954], [3.53, 5.376, 22.554], [8.779, 2.611, 20.792], [3.394, 7.531, 16.946], [3.53, 8.184, 22.606], [7.03, 2.934, 22.61], [8.844, 0.369, 18.448], [0.032, 1.35, 19.028], [9.585, 3.117, 13.911], [8.782, 9.332, 22.183], [0.031, 8.184, 22.606], [0.032, 10.627, 22.557], [8.776, 1.422, 16.607], [1.582, 5.164, 18.4], [6.892, 1.921, 14.663], [7.26, 6.524, 18.862], [8.527, 9.436, 16.848], [7.294, 9.356, 18.971], [0.351, 1.087, 14.406], [0.03, 5.377, 22.554], [1.781, 4.082, 22.181], [7.485, 10.355, 15.377], [4.808, 8.66, 17.754], [4.705, 5.846, 16.621], [7.031, 10.625, 22.557], [3.529, 0.713, 18.828], [7.169, 3.998, 18.406], [8.782, 5.336, 20.597], [3.495, 6.545, 18.923], [1.782, 10.585, 20.6], [5.281, 5.336, 20.598], [5.281, 2.611, 20.794], [7.132, 1.48, 18.917], [5.281, 4.083, 22.181], [7.03, 6.747, 21.081], [10.294, 6.439, 18.922], [9.406, 6.01, 14.41], [6.194, 0.627, 16.814], [1.781, 2.61, 20.792], [0.166, 10.256, 12.014], [3.531, 2.935, 22.607], [3.53, 1.496, 21.082], [8.836, 5.075, 17.997], [7.031, 8.184, 22.608], [1.78, 5.336, 20.598], [1.781, 9.332, 22.182], [3.23, 4.037, 18.196], [5.821, 4.695, 14.474], [0.03, 6.746, 21.08], [5.282, 9.332, 22.183], [0.029, 1.496, 21.081], [1.78, 7.862, 20.79], [3.531, 10.626, 22.558], [6.452, 3.059, 12.295], [3.205, 5.259, 14.114], [1.59, 10.54, 18.469], [0.018, 3.991, 17.768], [7.03, 1.496, 21.083], [3.53, 6.747, 21.08], [5.456, 10.298, 18.492], [7.983, 4.61, 13.746], [5.649, 0.642, 12.553], [8.088, 8.24, 14.517], [8.871, 5.024, 11.913], [0.999, 0.927, 16.751], [0.673, 6.139, 11.117], [8.42, 3.992, 16.165], [3.628, 3.852, 15.536], [1.936, 6.128, 16.782], [3.395, 6.218, 11.692], [10.282, 9.305, 18.726], [5.176, 5.038, 18.418], [5.753, 9.64, 14.779], [4.815, 6.216, 13.256]]}, "run_times": ["melt and quench of 2 cells with the learned potential PET-MAD, 64 runs (158 atoms): 2,570 to 5,644 s each on 4 vCPUs (AMD EPYC, Intel Xeon).", "r²SCAN relaxation, 128 runs (158 atoms): 248 to 4,506 s each on 16 vCPUs (AMD EPYC, Intel Xeon).", "HSE06 single point, 4 runs (158 atoms): 393 to 903 s each on 16 vCPUs (AMD EPYC, Intel Xeon)."]}